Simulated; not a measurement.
{"formula": "LiBH4", "space_group": "Pnma", "property": "the cohesive energy", "method": {"name": "diffusion Monte Carlo on cohesion, starting from the crystal as relaxed in r²SCAN", "program": "QMCPACK 4.4.0; Quantum ESPRESSO 7.5", "as_run": ["QMCPACK calculated the energy by diffusion Monte Carlo, with the nodes of LDA's orbitals, for the structure that r²SCAN relaxed, and moved no atom."], "by_quantity": ["cohesive energy: diffusion Monte Carlo"], "in_general": "Fixed-node diffusion Monte Carlo on LDA's orbitals with ccECP pseudopotentials, extrapolated from two supercells and two time steps, without vibrations or spin–orbit coupling. In our tests this set-up missed twelve simple crystals' measurements without zero-point energy (Goldzak et al., 2022) by 0.05 eV per atom on average and 0.12 at most. r²SCAN's average was 0.06. This set-up missed some compounds of Ti or later groups' metals by up to 0.8. Quantum ESPRESSO gives the crystal's orbitals and size corrections, and QMCPACK its energy. The free atoms are QMCPACK's on PySCF's orbitals, or PySCF's alone for H, Li, Be, Na and Mg. Our own scripts extrapolate the energies.", "caveats": ["The error is that of the walks' statistics and of the extrapolation from two supercells to an endless crystal, with an allowance for the fixed nodes and the pseudopotentials. That allowance, 0.06 eV per atom, mostly cancels between two forms of one formula. But a run scatters by about 0.02, or about its statistical error where that is larger, and such scatter doesn't cancel."]}, "notes": ["QMCPACK calculated the energy by diffusion Monte Carlo, with the nodes of LDA's orbitals, for the structure that r²SCAN relaxed, and moved no atom.", "The error is that of the walks' statistics and of the extrapolation from two supercells to an endless crystal, with an allowance for the fixed nodes and the pseudopotentials. That allowance, 0.06 eV per atom, mostly cancels between two forms of one formula. But a run scatters by about 0.02, or about its statistical error where that is larger, and such scatter doesn't cancel. The statistical error is a chosen aim, which longer walks would lower."], "structure": {"cell": {"a": 7.189, "b": 4.369, "c": 6.548}, "sites": [["Li", "4c", 0.1563, 0.25, 0.1138], ["B", "4c", 0.3105, 0.25, 0.4257], ["H", "4c", 0.4038, 0.25, 0.2695], ["H", "4c", 0.4105, 0.25, 0.5757], ["H", "8d", 0.2099, 0.0258, 0.4243]], "relaxed_in": "r²SCAN", "starting_structure": "a calculated one from the Materials Project"}, "values": {"cohesive_energy_by_diffusion_Monte_Carlo_in_eV_per_atom": 3.23, "correction_by_diffusion_Monte_Carlo_to_the_cohesive_energy_in_eV_per_atom": 0}, "notes_on_the_results": {"notes": ["Cohesive energy by diffusion Monte Carlo: 3.23 ± 0.07 eV per atom, from free atoms with the same pseudopotentials, without zero-point motion.", "r²SCAN itself gives 3.23 eV per atom, so the correction by diffusion Monte Carlo is 0.00 ± 0.07.", "The walks were in supercells of 24 and 144 atoms at a time step of 0.025 Ha⁻¹, and in the smaller at 0.05 too. Their cohesive energies were first corrected in LDA, by +0.106 and +0.000 eV per atom for their k-points, and by −0.187 and −0.031 for their size, after Kwee, Zhang and Krakauer (2008). The extrapolation to an endless crystal then changes the larger's by +0.011, and that to no time step by −0.011. The walks' statistics alone give an error of 0.006."], "on_the_method": {"uncertainty_of_the_calculation": {"cohesive energy": "0.07 eV per atom"}}}, "run_times": {"this_calculation": ["Quantum ESPRESSO, LDA ground states without and with the KZK finite-size correction (24 atoms, 96 k-points, 180 Ry cutoff): 30 s on 16 vCPUs (AMD EPYC)."]}}